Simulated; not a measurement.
{"formula": "MgZn7O8", "space_group": "P3m1", "property": "a calculation that gave no result", "of": {"calculation": "a search for hops corrected in HSE06", "settings": {"ion": "O", "by": "interstitial", "charge": 0, "directions": 1}}, "method": {"name": "a search for hops corrected in HSE06, for the crystal as relaxed in r²SCAN", "program": "dft"}, "notes": ["The remaining notes are on the crystal's structure and ground state.", "The gap of an oxide of Zn, Cd, In or tetravalent Sn in r²SCAN is often half the real one."], "structure": {"cell": {"a": 6.478, "c": 5.199}, "sites": [["Mg", "1a", 0, 0, 0], ["Zn", "1b", "1/3", "2/3", 0.4987], ["Zn", "3d", 0.5007, 0.4993, 0.998], ["Zn", "3d", 0.8332, 0.1668, 0.5005], ["O", "1a", 0, 0, 0.3792], ["O", "1b", "1/3", "2/3", 0.8799], ["O", "3d", 0.5001, 0.4999, 0.3796], ["O", "3d", 0.8342, 0.1658, 0.8809]], "relaxed_in": "r²SCAN", "starting_structure": "a calculated one from the Materials Project"}, "ground_state": {"method": "r²SCAN", "program": "dft", "energy_above_hull_meV_per_atom": 12, "magnetic_order": "none"}, "notes_on_the_results": {"notes": ["No barrier is given for interstitial O in a neutral cell, since HSE06's saddle wasn't reached in 10 steps. The search ran in the learned potential PET-MAD, in a supercell of 48 atoms that repeats every 8.3 Å, with the crystal's lattice held. The supercell is neutral, but its interstitial may pass charge to the crystal's bands, and a real one may be charged. The lattice is r²SCAN's, and HSE06's own could give another barrier. r²SCAN by the DFT code ran first, and put the saddle that seems to limit the path at 1.16 eV above one form of the interstitial, which needn't be the lowest in r²SCAN, with no correction for the cell's size. That isn't HSE06's value. r²SCAN's forces were already small for the interstitial and the saddle, which it left as the potential had relaxed them. As the potential relaxes it in this supercell, without DFT, the interstitial can rest in several forms. Form A is a pair of O atoms 1.51 Å apart that share one O1 site. Form B, which is 0.04 eV higher, is a pair of O atoms 1.51 Å apart that share one O4 site. Form C, which is 0.08 eV higher, is at (0.32, 0.09, 0.03), with 1 Zn at 1.91 Å, 1 Mg at 1.97 Å and 1 O at 1.49 Å. Form D, which is 0.08 eV higher, is at (0.04, 0.08, 0.51), with 2 Zn at 1.96 Å and 1 O at 1.47 Å. In HSE06, form D is the lowest, and form A is 0.01 eV higher, form B is 0.04 eV higher and form C is 0.04 eV higher. Energies are counted from the interstitial's lowest form, and the potential's values, in the same supercell, are in brackets. Those values, all of the potential's other figures below and the lengths of the hops come from structures that the potential relaxed and DFT didn't. The potential's figures are counted from its own lowest form, which it puts 0.08 eV below the one that is lowest in HSE06. The interstitial's hops calculated in HSE06 are one from form D to form C, in which 2 atoms move together, by 2.53 and 0.91 Å, with its saddle at 1.45 eV (1.20); one from form D to form C, in which 2 atoms move together, by 2.55 and 0.91 Å, at 1.45 eV (1.21); one from form A to form C, in which 3 atoms move, but not in step, by 2.50, 2.36 and 0.81 Å, at 1.58 eV (1.28); one from form A to form A, in which 4 atoms move, but not in step, by 2.69, 2.50, 0.81 and 0.81 Å, at 1.60 eV (1.28); one from form B to form B, in which 4 atoms move, but not in step, by 2.51, 2.50, 0.82 and 0.81 Å, at 1.60 eV (1.27); one from form C to form C, in which 2 atoms move, but not in step, by 2.36 and 2.36 Å, at 1.60 eV (1.30); one from form D to form C, in which 2 atoms move, but not in step, by 2.94 and 2.36 Å, at 1.60 eV (1.30); one from form A to form A, in which 4 atoms move, but not in step, by 2.51, 2.50, 0.82 and 0.81 Å, at 1.61 eV (1.29); one from form B to form B, in which 4 atoms move, but not in step, by 2.50, 2.50, 0.81 and 0.81 Å, at 1.64 eV (1.27); another from form B to form B, in which 4 atoms move, but not in step, by 2.51, 2.50, 0.82 and 0.81 Å, at 1.64 eV (1.26); one from form D to form C, in which 2 atoms move together, by 2.60 and 0.84 Å, at 1.70 eV (1.43); one from form A to form C, in which 3 atoms move together, by 3.13, 0.91 and 0.81 Å, at 1.96 eV (1.74). DFT's steps broke off before they had settled the saddle at 1.96 eV, so that energy is only the last step's, and is no result. The potential's own energies, on structures that it relaxed and DFT didn't, give 1.26 eV in this supercell. Taken as they stand, DFT's give a path in the ab plane at 1.58 eV. That figure comes from a run that broke down, so it is no result. For such a defect a potential can be much farther from DFT than for a simple ion in a salt. In the supercell the potential has 1.26 eV for the saddle that limits its own easiest path, and on the same structures, with no atom moved, a second potential, PET-OMat, has 1.00 eV."]}, "run_times": {"this_calculation": ["HSE06 single point (16 atoms, 36 k-points): 14 s on 16 vCPUs (AMD EPYC).", "r²SCAN single point (16 atoms, 36 k-points): 9 s on 4 vCPUs (AMD EPYC).", "The learned potential PET-MAD, relaxations and nudged elastic bands for an interstitial's hops, then single points of the smaller cell in PET-OMat (49 atoms, at least 34 paths, minima and saddles relaxed again with 193 atoms): 3.7 h on 16 vCPUs (Intel Xeon).", "The learned potential PET-MAD, finite-difference Hessian to precondition DFT's steps, 16 runs (49 atoms): 36 to 47 s each on 4 vCPUs (AMD EPYC), summing to 11 min.", "r²SCAN single point, 27 runs (49 atoms, 1 k-point, spin-polarised): 16 to 27 s each on 4 vCPUs (AMD EPYC), summing to 8.8 min.", "HSE06 single point, 43 runs (49 atoms, 1 k-point, spin-polarised): 30 to 51 s each on 16 vCPUs (AMD EPYC), summing to 30 min.", "Together these used 68 vCPU-hours."]}}